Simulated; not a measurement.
{"formula": "Sr4LaO(BO3)3", "space_group": "Cm", "property": "second-order optical susceptibility", "method": {"name": "r²SCAN perturbation theory to third order, for the electrons at low frequency with the ions held", "program": "The DFT code, with our own scripts for the figures over directions", "known_error": "In our tests on 17 crystals with gaps over 1.5 eV in r²SCAN, a main entry was typically 15% from the one measured with infrared light and at worst 3 times it, in NaNO₂, and small entries were far rougher."}, "notes": ["The response has local fields but no excitons, and keeps r²SCAN's own gap, which is about 4.6 eV on its k-mesh, though a mesh can miss the band edges.", "d is half of χ⁽²⁾, in Voigt's notation with x along a, y along b and z normal to both. Symmetry, and Kleinman's at low frequency, gives the entries that aren't listed, and all change sign in the inverted crystal.", "A powder's d is Kurtz and Perry's root mean square over orientations, which ignores phase matching. The largest d is a size, without its sign.", "Miller's ratio is the powder's d over the cube of the mean linear susceptibility.", "The remaining notes are on the crystal's structure and ground state.", "The gap in r²SCAN is typically 20 to 30% too narrow, by our tests."], "structure": {"cell": {"a": 8.447, "b": 16.645, "c": 3.819, "beta": 101.97}, "sites": [["Sr", "4b", 0, 0.1126, 0], ["Sr", "4b", 0.117, 0.3171, 0.3282], ["La", "2a", 0.3605, 0, 0.6739], ["B", "2a", 0.7344, 0, 0.3733], ["B", "4b", 0.3092, 0.1928, 0.7549], ["O", "2a", 0.1956, 0, 0.0952], ["O", "2a", 0.5665, 0, 0.2866], ["O", "4b", 0.1587, 0.1699, 0.5666], ["O", "4b", 0.3182, 0.4281, 0.417], ["O", "4b", 0.3275, 0.264, 0.9432], ["O", "4b", 0.4427, 0.1442, 0.7507]], "relaxed_in": "r²SCAN", "starting_structure": "a calculated one from the Open Quantum Materials Database"}, "values": {"powder_d_pm_per_V": 1.39, "largest_d_with_pump_and_harmonic_polarised_alike_pm_per_V": 2.17, "light_polarised_for_that_d": "at θ = 78° from z and φ = 59° from x", "d_pm_per_V": {"d12": 1.7, "d32": 1.12, "d13": -0.9, "d33": -0.73, "d31": -0.42, "d11": 0.03}, "refractive_indices_for_light_polarised": {"at θ = 29° from z and φ = 180° from x": 1.714, "along b": 1.736, "at θ = 61° from z and φ = 0° from x": 1.743}, "miller_ratio_pm_per_V": 0.175}, "ground_state": {"method": "r²SCAN", "program": "dft", "energy_above_hull_meV_per_atom": 9, "magnetic_order": "none"}, "run_times": {"this_property": ["r²SCAN DFPT Raman tensors and χ⁽²⁾ with their ground state (18 atoms, 16 k-points, 54-point k-mesh for the density and further k-points of its own for the field's response): 41 s on 16 vCPUs (AMD EPYC)."]}}